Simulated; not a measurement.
{"material": "amorphous Fe₇₅.₈Si₁₃B₉Nb₂Ag₀.₂", "nominal_atomic_percent": {"Ag": 0.2, "B": 9.0, "Fe": 75.8, "Nb": 2.0, "Si": 13.0}, "how_its_cells_were_made": "The learned potential PET-OMat-S 1.0 cooled 4 melts of about 101 atoms (starting temperature 2400 to 2700 K) at 66 to 74 K/ps, with its pressure corrected to DFT's, to 45% of their starting temperature, and then to 300 K in a few ps. VASP, in r²SCAN at one k-point, with collinear spin from a ferromagnetic start, then relaxed each glass's atoms and volume at 0 K. So fast a quench leaves more disorder than a real glass has, and the composition may really crystallise or unmix.", "cell": "Number 1 of 4. One cell's values scatter about the glass's.", "atoms_in_the_cell": {"Ag": 1, "B": 9, "Fe": 77, "Nb": 2, "Si": 13}, "structure": {"method": "A learned potential's quench, relaxed in r²SCAN by VASP.", "cubic_cell_side_angstrom": 10.58, "positions_angstrom": {"Ag": [[2.35, 4.65, 2.22]], "B": [[9.6, 6.78, 1.49], [7.64, 1.47, 3.57], [7.82, 2.34, 10.17], [5.04, 9.41, 5.45], [10.19, 7.2, 8.64], [10.14, 4.78, 5.28], [10.55, 0.9, 9.21], [6.16, 5.47, 1.81], [4.7, 3.93, 7.53]], "Fe": [[10.37, 6.48, 6.71], [2.06, 9.26, 0.5], [1.28, 4.54, 6.42], [8.75, 7.48, 3.23], [10.43, 2.23, 6.02], [3.9, 7.92, 4.71], [0.09, 5.01, 8.95], [5.8, 5.78, 7.86], [6.84, 3.6, 8.62], [10.48, 0.15, 1.22], [5.84, 1.56, 10.22], [4.65, 6.66, 2.8], [6.98, 7.49, 1.55], [4.18, 10.53, 0.36], [8.28, 5.99, 8.1], [6.52, 8.13, 4.53], [6.72, 9.83, 6.82], [6.43, 3.57, 0.82], [5.21, 4.0, 5.62], [3.01, 2.77, 6.35], [6.68, 9.9, 0.47], [9.08, 8.76, 0.68], [5.77, 1.3, 2.43], [0.45, 8.72, 7.15], [4.52, 3.66, 9.53], [2.02, 3.29, 10.36], [8.53, 0.69, 5.22], [6.57, 8.01, 9.24], [9.1, 2.39, 8.53], [3.94, 0.17, 6.65], [0.97, 3.52, 4.22], [0.11, 5.1, 0.86], [1.89, 1.24, 4.87], [3.37, 2.55, 3.57], [6.84, 5.7, 3.79], [0.85, 2.62, 8.23], [3.1, 8.88, 2.63], [1.96, 6.91, 5.85], [1.24, 2.27, 2.0], [4.71, 8.09, 7.08], [8.75, 6.65, 10.23], [1.45, 0.43, 7.46], [2.91, 9.3, 8.66], [0.37, 8.15, 2.18], [8.7, 8.62, 8.25], [10.24, 2.5, 0.08], [8.71, 0.41, 10.22], [5.16, 3.99, 2.98], [2.26, 9.4, 5.56], [3.25, 5.03, 4.58], [4.76, 8.2, 0.51], [5.27, 10.08, 8.82], [8.63, 6.28, 5.25], [5.3, 1.94, 7.54], [0.51, 7.26, 10.5], [6.45, 5.77, 10.23], [7.42, 2.25, 6.46], [8.62, 4.26, 10.2], [0.18, 8.09, 4.64], [10.03, 1.43, 3.51], [1.1, 10.14, 3.29], [9.44, 0.27, 7.5], [3.95, 0.03, 4.07], [8.2, 5.21, 1.87], [3.93, 2.51, 1.02], [9.32, 4.1, 7.02], [1.79, 7.0, 8.33], [1.75, 0.92, 10.3], [2.7, 7.11, 1.15], [8.1, 1.95, 1.6], [10.42, 5.66, 3.39], [4.39, 5.22, 0.75], [0.19, 9.41, 9.43], [6.39, 0.09, 4.61], [8.69, 8.89, 5.6], [3.63, 5.67, 6.99], [5.5, 9.22, 2.63]], "Nb": [[8.25, 9.93, 2.79], [8.4, 3.55, 4.29]], "Si": [[2.14, 5.56, 10.23], [0.06, 10.39, 5.44], [7.22, 4.73, 6.31], [2.82, 0.62, 2.06], [5.27, 6.27, 5.42], [5.11, 1.89, 5.03], [9.85, 3.49, 2.24], [3.5, 1.33, 8.89], [2.52, 4.23, 8.31], [2.03, 6.94, 3.48], [4.18, 6.86, 9.22], [7.11, 7.51, 6.8], [7.24, 0.86, 8.45]]}}, "density": {"method": "The volume that VASP's r²SCAN gave after the learned potential's quench.", "known_error": "Against 31 measured amorphous metals it was 3% high on average, and its root-mean-square error in a change was 9%.", "g_per_cm3": 7.09}}